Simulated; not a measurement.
{"formula": "Ag2CdSiTe2Se2", "space_group": "C2", "property": "self-trapping of a carrier as a small polaron", "of": {"carrier": "electron"}, "method": {"name": "r²SCAN+rVV10 supercell at one k-point, searched from several distortions in PBEsol, with the carrier's self-interaction avoided by taking its energy from an orbital of the distorted, neutral cell and its forces from a run with a twentieth of it", "program": "VASP 6.6.1, with our DFT code for the permittivities", "known_error": "In 34 cases in oxides and halides, of which only three were free holes, it agreed with measurement on whether a carrier traps itself."}, "notes": ["A starting distortion around a single atom was calculated for Si, and for no other element.", "Only a few of the crystal's bonds and sites were distorted, so a trap elsewhere isn't ruled out.", "The values leave out spin–orbit coupling.", "The remaining notes are on the crystal's structure and ground state.", "r²SCAN+rVV10 puts Cu's and Ag's filled d levels too high, so such a compound's gap is typically 0.6 to 1.1 eV too narrow, and can close.", "With spin–orbit coupling a gap in r²SCAN+rVV10 is usually too narrow, so it needn't be nearer the real one than the gap without."], "structure": {"cell": {"a": 13.541, "b": 6.044, "c": 6.004, "beta": 114.75}, "sites": [["Ag", "4c", 0.2487, 0, 0.2842], ["Cd", "2a", 0, 0.533, 0], ["Si", "2b", 0, 0.051, 0.5], ["Te", "4c", 0.1277, 0.8039, 0.8387], ["Se", "4c", 0.1102, 0.253, 0.3738]], "relaxed_in": "r²SCAN+rVV10", "starting_structure": "a calculated one from the Open Quantum Materials Database"}, "values": {"trapping_energy_eV": 0.0}, "ground_state": {"method": "r²SCAN+rVV10", "program": "our DFT code", "energy_above_hull_meV_per_atom": 60, "magnetic_order": "none"}, "notes_on_the_results": {"notes": ["The supercell has 48 atoms, and its images lie 11.4 Å apart. In that cell, at one mean-value k-point, away from Γ, VASP relaxed one starting distortion with PBEsol, in which it never bound the electron, and then that one with r²SCAN+rVV10. In r²SCAN+rVV10, at that k-point, the undistorted cell's lowest empty orbital is 27% on Te, 27% on Se, 19% on Cd, 15% on Ag and 13% on Si, counting only what lies within spheres about the atoms, which would miss much of it if it is s-like.", "No self-trapped electron was found. From the likeliest starting structure it spread too far to count as localised in both functionals, even when the forces that it exerts on the atoms were artificially increased. So the trapping energy is given as 0. A large polaron, wider than the cell, isn't ruled out."]}, "run_times": {"this_property": ["Our DFT code, r²SCAN single point, 2 runs (8 atoms): 10 s (48 k-points) and 22 s (200 k-points) on 4 vCPUs.", "Our DFT code, r²SCAN single point with band energies, 3 runs (8 atoms, 96 k-points): from 16 s (bands at 17 k-points) to 44 s (bands at 180 k-points) on 4 vCPUs, summing to 96 s.", "Our DFT code, r²SCAN DFPT Γ-point phonons, permittivity and Born charges with their ground state (8 atoms, 96 k-points, 648-point k-mesh for the density and further k-points of its own for the field's response): 3.2 min on 16 vCPUs (AMD EPYC).", "pydefect, finite-size charge corrections: 2 s on 4 vCPUs (AMD EPYC)."]}}